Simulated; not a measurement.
{"material": "A free film of monoclinic (P2₁/c) Hf0.5Zr0.5O2 with (011) faces, 8 layers of cations thick, at its crystal's own lattice, with 3 × (O replaced by NH) on each face of the cell", "series": ["A free film of monoclinic (P2₁/c) Hf0.5Zr0.5O2 with (011) faces, 8 layers of cations thick, at its crystal's own lattice, with both faces ended alike. What changes is the ending.", "A free film of a compound in the phase monoclinic (P2₁/c) with (011) faces, 8 layers of cations thick, at its crystal's own lattice, with 3 × (O replaced by NH) on each face of the cell. What changes is the compound.", "A free film of monoclinic (P2₁/c) Hf0.5Zr0.5O2 with (011) faces, 8 layers of cations thick, at its crystal's own lattice, with n × (O replaced by NH) on each face of the cell. What changes is the number n.", "A free film of Hf0.5Zr0.5O2 with faces that come from the fluorite cube's {110}, 8 layers of cations thick, at its crystal's own lattice, with 3 × (O replaced by NH) on each face of the cell. What changes is the phase and its face."], "method": "Plane-wave PAW DFT in VASP 6.6.1, with static nuclei and a 600 eV cutoff, on a neutral periodic film of Zr8Hf8O26N6H6 with 14 Å of vacuum and a dipole correction. It was cut from the crystal's r²SCAN+rVV10 structure (indexed on a cell of 5.107, 5.209 and 5.268 Å at 90.0°, 99.2° and 90.0°), with a face of 5.107 × 7.409 Å at 83.5°. Hf and Zr fill alternate planes, which cross the film. Energies are on a 3×1 k-mesh that is shifted off Γ. Levels are on a 2×2 one with Γ, which can miss a band's edge, and so are HSE06's energies, as differences from r²SCAN+rVV10's. One-shot HSE06 is HSE06's energy and levels on r²SCAN+rVV10's orbitals, without self-consistency. There is no vibrational energy, substrate or electrode. The learned potential PET-MAD, with an electrostatic term of ours, relaxed 1501 arrangements of a face on 1 cut of the crystal, with the inside held, and then 37 whole films. With its steps, r²SCAN+rVV10 relaxed 6 structures, and this is the lowest that keeps the phase. The others ended +0.18, +0.21, +0.57, +0.92 and +1.00 eV from it. No larger cell was searched, and no other phase unless the film fell into it. Every atom was free, with no symmetry. The other functionals' values are single points on that structure and on its crystal's. By our own marks, a film keeps its phase if at most a twentieth of its middle layers' bonds break, as few are new, and as vectors they lie within 0.42 Å of the crystal's on average. A bond that moves by over 1.2 Å counts as broken.", "known_errors": ["We have no measured energy for this sort of ending.", "The crystals' ionisation energies in HSE06, one-shot or self-consistent, against 9 from photoemission on oxides and GaN: 7% off on average (our mark is 10%), and 3 are too large in size; the changes between them are 71% off (mark 50%), and 24 of 27 go the right way. This missed our marks.", "A search with twice the effort, from another seed, found a lower form, by over 0.02 J/m², in 3 of 34 films with an ending or moved ions that keep their phase. The largest gain was 0.09 J/m², or 8% of their mean surface energy.", "The records give the forms so found, but a film with no such start may have missed as much.", "With hydrogen on the faces, the levels depend on which of several nearly tied arrangements is lowest. In 33 of our first 94 watered films with several forms, those within 0.1 eV of each other differed by over 0.5 eV in the vacuum's step, and by up to 1.9 eV, or 30% of an ionisation energy.", "In PBEsol, Quantum ESPRESSO's energies for each area differ from VASP's by 1.1% on average, in 82 of our bare films.", "On average over the 306 of our bare Hf0.5Zr0.5O2 films that had both, one-shot HSE06 differs from self-consistent HSE06 by 0.2% in the energy for each area, +0.05 eV (+0.6%) in the ionisation energy and +0.13 eV (+2.4%) in the gap."], "thickness_at_the_crystal's_density_nm": 1.47, "r²SCAN+rVV10_phase": "Of the 78 bonds that its middle has as cut, it has broken 0, and it has made 0 new. As vectors they lie 0.05 Å from the crystal's. The coordination there is 6.7. So it keeps its phase.", "energies": {"about": "The film's energy over that of its crystal and the gases, for the area of its two faces, so it's their mean. The cell takes up 6 NH3 and gives off 6 H2O, as free molecules at 0 K.", "surface_energy_J_per_m2": {"r²SCAN+rVV10": 3.111, "r²SCAN": 2.931, "PBEsol": 2.676, "LDA": 2.874, "one-shot HSE06": 2.704, "HSE06": 2.702, "spread_as_percent_of_the_main_value": 14}, "the_compound's_usual_phase": "monoclinic (P2₁/c)", "the_film's_energy_over_that_phase's_crystal_and_the_gases_meV_per_cation": {"r²SCAN+rVV10": 912.5, "r²SCAN": 859.5, "PBEsol": 784.8, "LDA": 842.8, "one-shot HSE06": 793.0, "HSE06": 792.6}, "coverage": "7.98 × (O replaced by NH) per nm²", "energy_of_the_change_from_the_bare_film_eV": {"for": "each (O replaced by NH)", "r²SCAN+rVV10": 0.956, "r²SCAN": 0.989, "PBEsol": 0.874, "LDA": 0.873, "one-shot HSE06": 0.905, "HSE06": 0.906, "methods_agree_on_the_sign": "yes"}}, "r²SCAN+rVV10_stress": {"about": "The film's stress beyond its crystal's, as the mean of its two faces. It's positive where a face would shrink, and x is along the cell's first axis.", "surface_stress_N_per_m": {"xx": -2.49, "yy": 2.07, "xy": 0.65}}, "levels_eV": {"the_top's_vacuum_over_the_bottom's": {"r²SCAN+rVV10": -0.03, "r²SCAN": -0.03, "PBEsol": -0.02, "LDA": -0.02, "HSE06": -0.03}, "about_the_edges": "Against the vacuum beside each face. The film's own edges are its last filled and first empty levels, wherever in the film they lie. The crystal's edges are those of the bulk, placed by the mean potential at the middle layers' cations, so they leave out surface states and confinement.", "the_film's_own_edges": {"r²SCAN+rVV10": {"top": {"ionisation_energy": 5.34, "electron_affinity": 1.58}, "bottom": {"ionisation_energy": 5.36, "electron_affinity": 1.6}, "gap": 3.76}, "one-shot HSE06": {"top": {"ionisation_energy": 5.93, "electron_affinity": 1.16}, "bottom": {"ionisation_energy": 5.96, "electron_affinity": 1.19}, "gap": 4.77}, "HSE06": {"top": {"ionisation_energy": 5.84, "electron_affinity": 1.17}, "bottom": {"ionisation_energy": 5.87, "electron_affinity": 1.2}, "gap": 4.67}}, "the_crystal's_edges": {"r²SCAN+rVV10": {"top": {"ionisation_energy": 5.62, "electron_affinity": 1.35}, "bottom": {"ionisation_energy": 5.65, "electron_affinity": 1.38}, "gap": 4.27}, "one-shot HSE06": {"top": {"ionisation_energy": 6.35, "electron_affinity": 0.9}, "bottom": {"ionisation_energy": 6.38, "electron_affinity": 0.93}, "gap": 5.45}, "HSE06": {"top": {"ionisation_energy": 6.21, "electron_affinity": 0.86}, "bottom": {"ionisation_energy": 6.24, "electron_affinity": 0.89}, "gap": 5.35}}, "change_in_the_crystal's_ionisation_energy_from_the_bare_film_as_the_faces'_mean": {"r²SCAN+rVV10": -0.68, "one-shot HSE06": -0.68, "HSE06": -0.75, "methods_agree_on_the_sign": "yes"}}, "r²SCAN+rVV10_structure": {"about": "Coordinations are Hoppe's effective ones, with their weighted bond lengths. An anion's charge is Bader's, with its hydrogens'. A face's anions are those down to 1.2 Å under its outer layer of cations.", "space_group_within_0.05_A": "P1", "its_cut_leaves_two_like_faces": true, "the_crystal": {"coordination": 6.7, "bond_A": 2.134, "bader_charge_e": 2.66, "anions": ["4 O on 3 cations at 2.09 Å, -1.31 e", "4 O on 4 cations at 2.20 Å, -1.36 e"]}, "layers_of_cations_from_the_top": {"coordination": [5.3, 6.3, 6.7, 6.7, 6.7, 6.7, 6.3, 5.3], "bond_A": [2.1, 2.153, 2.136, 2.132, 2.132, 2.137, 2.154, 2.097], "bader_charge_e": [2.52, 2.59, 2.64, 2.66, 2.66, 2.65, 2.59, 2.51]}, "spacings_between_them_A": [1.368, 2.172, 1.533, 2.151, 1.531, 2.176, 1.363], "their_changes_from_the_crystal's_percent": [-11.0, 1.4, -0.3, 0.4, -0.4, 1.6, -11.4], "each_face's_anions_and_any_foreign_ones_inside": {"top": ["1 NH on 3 cations at 2.30 Å, -1.25 e", "1 NH2 on 2 cations at 2.31 Å, -0.63 e", "3 O on 3 cations at 2.12 Å, -1.33 e"], "bottom": ["1 NH on 3 cations at 2.29 Å, -1.25 e", "1 NH2 on 2 cations at 2.32 Å, -0.62 e", "3 O on 3 cations at 2.12 Å, -1.33 e"], "inside": ["2 N on 4 cations at 2.12 Å, -1.64 e"]}, "cell_A": [[5.107, 0.0, 0.0], [0.842, 7.361, 0.0], [0.0, 0.0, 29.3]], "fractional_positions": {"H": "0.2285 0.6131 0.7605; 0.1314 0.4128 0.7547; 0.0063 0.1145 0.7526; 0.9202 0.3939 0.2486; 0.7904 0.0990 0.2462; 0.6834 0.9020 0.2395", "N": "0.2553 0.4977 0.7418; 0.8377 0.1256 0.7338; 0.8134 0.8823 0.6537; 0.1142 0.6284 0.3473; 0.0857 0.3787 0.2682; 0.6602 0.0170 0.2584", "O": "0.7575 0.6386 0.7210; 0.2586 0.8373 0.6948; 0.3929 0.1632 0.6947; 0.9154 0.3650 0.6599; 0.4301 0.4921 0.6499; 0.3230 0.0049 0.6043; 0.9552 0.6170 0.5991; 0.8508 0.1480 0.5929; 0.4952 0.6621 0.5645; 0.3546 0.3411 0.5627; 0.9962 0.8670 0.5334; 0.8925 0.3859 0.5287; 0.5181 0.0030 0.5223; 0.4051 0.5064 0.4778; 0.0349 0.1244 0.4732; 0.9310 0.6472 0.4675; 0.5786 0.1662 0.4379; 0.4361 0.8449 0.4367; 0.0766 0.3670 0.4080; 0.9732 0.8910 0.4030; 0.6012 0.5064 0.3958; 0.4921 0.0134 0.3509; 0.0089 0.1486 0.3418; 0.5316 0.3437 0.3080; 0.6740 0.6670 0.3050; 0.1675 0.8767 0.2802", "Hf": "0.6177 0.9105 0.7113; 0.0660 0.6274 0.6700; 0.6771 0.4206 0.5950; 0.1597 0.1300 0.5425; 0.7615 0.9232 0.4691; 0.2385 0.6337 0.4168; 0.8458 0.4249 0.3434; 0.3159 0.1353 0.2923", "Zr": "0.6095 0.3753 0.7096; 0.0803 0.0859 0.6575; 0.6885 0.8775 0.5842; 0.1665 0.5879 0.5320; 0.7673 0.3814 0.4587; 0.2499 0.0902 0.4064; 0.8592 0.8825 0.3313; 0.3074 0.5995 0.2893"}}, "run_times": ["a crystal's r²SCAN+rVV10 relaxation in VASP, with steps from PET-MAD (12 atoms): 255 s on 16 vCPUs (AMD EPYC).", "a search of the faces with the learned potential PET-MAD, 5 runs (48 to 54 atoms): 185 to 811 s each on 16 vCPUs (AMD EPYC, Intel Xeon).", "a film's r²SCAN+rVV10 relaxation in VASP, with steps from PET-MAD, 7 runs (48 to 54 atoms): 394 to 1,302 s each on 16 vCPUs (AMD EPYC, Intel Xeon).", "relaxations with the learned potential PET-MAD, 3 runs (48 to 54 atoms): 29 to 52 s each on 8 vCPUs (AMD EPYC, Intel Xeon).", "a film's single points in VASP, in r²SCAN+rVV10, r²SCAN, PBEsol and the LDA, with Bader's charges by critic2, 2 runs (48 to 54 atoms): 848 to 933 s each on 16 vCPUs (AMD EPYC, Intel Xeon).", "a film's one-shot HSE06 single point in VASP, after one in r²SCAN+rVV10, 2 runs (48 to 54 atoms): 702 to 749 s each on 16 vCPUs (AMD EPYC).", "a film's HSE06 single point in VASP, after one in r²SCAN+rVV10, 2 runs (48 to 54 atoms): 4,605 to 6,863 s each on 32 vCPUs (AMD EPYC, Intel Xeon).", "a crystal's single points in VASP, in r²SCAN+rVV10, r²SCAN, PBEsol and the LDA, with Bader's charges by critic2 (12 atoms): 194 s on 8 vCPUs (Intel Xeon).", "a crystal's one-shot HSE06 single point in VASP, after one in r²SCAN+rVV10, 2 runs (12 atoms): 210 to 284 s each on 8 vCPUs (AMD EPYC).", "a crystal's HSE06 single point in VASP, after one in r²SCAN+rVV10, 2 runs (12 atoms): 754 to 929 s each on 32 vCPUs (AMD EPYC, Intel Xeon).", "a crystal's single points in VASP, in r²SCAN+rVV10, r²SCAN, PBEsol and the LDA, with Bader's charges by critic2 (12 atoms): 322 s on 16 vCPUs (AMD EPYC).", "a molecule's r²SCAN+rVV10 relaxation in VASP, and its single points in the other functionals, 2 runs (3 to 4 atoms): 344 to 457 s each on 16 vCPUs (AMD EPYC, Intel Xeon)."]}